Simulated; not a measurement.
{"formula": "Zr2RhIr", "space_group": "Cmcm", "property": "optical response and colour of a metal", "method": {"name": "r²SCAN", "program": "dft", "known_error": "In our tests on 21 metals, its reflectance near 633 nm missed the measured one by 4 percentage points in the median, but by 19 to 28 in copper, TiN and AuAl₂, and in an earlier test by 38 in VN."}, "notes": ["The spectrum is that of independent particles, without local fields or spin–orbit coupling. The free electrons' damping isn't calculated, but taken as 0.1 eV. The transitions between bands are smeared by 0.1 eV, and their lifetimes, which would smooth peaks and dips, are left out.", "A reflectance is a flat surface's at normal incidence, and the colour is that of its mirror reflection in daylight. They and ε are means over polarisations. The film is free-standing and has that mean ε, and the sunlight is AM1.5G. The sphere is far smaller than the wavelength, and a value for a range is a mean over photon energy. The dip is the lowest clear local minimum from 390 to 750 nm, and its place is only rough.", "The lowest plasmon is taken as the first energy at which ε₁ rises through zero with an ε₂ under 2, or under 5 if that zero is sharp. The strongest peak of energy loss can lie far higher. Over 8 eV ε₁ often grazes zero, so the plasmon can be many eV wide, and another zero could have counted. Its energy hasn't been tested against measurement."], "values": {"unscreened_plasma_energy_of_free_electrons_eV": 4.07, "least_unscreened_plasma_energy_over_polarisations_eV": 2.43, "polarisation_of_plasmon_and_onset": "along a", "lowest_plasmon_eV": 13.02, "interband_onset_eV": null, "reflectance_percent": {"450 nm": 47, "550 nm": 51, "633 nm": 53, "650 nm": 54}, "permittivity_at_633_nm": {"ε1": 2.5, "ε2": 21}, "dip_in_reflectance": {"wavelength_nm": 390, "reflectance_percent": 45}, "interband_ε2": {"0.5 eV": 42, "0.75 eV": 34, "1 eV": 37, "1.25 eV": 34, "1.5 eV": 27, "2 eV": 21, "3 eV": 15, "5 eV": 13}, "colour_CIELAB": {"L*": 76, "a*": 1, "b*": 4, "C*": 5}, "sunlight_absorbed_by_an_opaque_piece_percent": 44, "daylight_through_a_10_nm_film_percent": 23, "width_of_hyperbolic_range_eV": 0.0, "absorption_of_a_small_sphere_in_water_um2_per_um3": {"400 to 700 nm": 13, "700 to 1350 nm": 4.4}, "mean_interband_ε2_from_800_to_2500_nm": 34}, "structure": {"cell": {"a": 3.42, "b": 19.809, "c": 4.31}, "sites": [["Zr", "4c", 0, 0.0617, 0.25], ["Zr", "4c", 0, 0.8042, 0.25], ["Rh", "4c", 0, 0.4443, 0.25], ["Ir", "4c", 0, 0.6676, 0.25]], "relaxed_in": "r²SCAN", "starting_structure": "a calculated one from the Open Quantum Materials Database"}, "ground_state": {"method": "r²SCAN", "program": "dft", "energy_above_hull_meV_per_atom": 0, "magnetic_order": "none"}, "notes_on_the_results": {"notes": ["The free electrons' plasma energy is 4.07 eV (5.4 along a, 2.4 along b and 3.8 along c). The plasmon is given for light polarised along a, where the crystal conducts best. That polarisation's ε₁ first rises through zero at 2.02 eV, but with an ε₂ of 16 that is too damped to count as a plasmon. The lowest zero that is sharp, or has little loss, is the plasmon at 13.02 eV.", "Up to 8 eV, the mean ε₂ of the transitions between bands has a local peak of 20 at 4.0 eV. For light polarised along a, the ε₂ of the transitions between bands is already over 1 at 0.3 eV, the lowest energy that is looked at, so no onset is given. A clear window, in which it stays under 1 just above the plasmon, is looked for only where the plasmon lies under 5 eV.", "At 633 nm, by axis, ε is −0.64 + 17i along a, 2.9 + 24i along b and 5.3 + 23i along c. Depending on the polarisation, it reflects 51% along a, 55% along b and 53% along c, a contrast of 4 points.", "The absorption of a small sphere of it in water has no strong, clear peak between 0.5 and 5 eV, but rises to 40 μm² per μm³ by 5 eV. The sphere's plasmon needs ε₁ near −3.5 and a small ε₂.", "From 0.3 eV, the lowest energy that is looked at, to 2.02 eV, ε₁ is negative for one polarisation and positive for another, and that is the widest of several such stretches. But to count as hyperbolic it has to be larger in size than ε₂ in both, and no such range is 0.05 eV wide. Within that stretch it comes nearest at 0.77 eV, where ε is −28 + 42i along a, 20 + 47i along b and 17 + 24i along c."]}, "run_times": {"this_property": ["r²SCAN single point with independent-particle optics (8 atoms, 450 k-points, 225-point k-mesh for the optics, 145 bands, k·p interpolation between the k-points): 1.8 min on 4 vCPUs (AMD EPYC)."]}}